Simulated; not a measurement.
{"formula": "ScRh3B2", "space_group": "P6/mmm", "property": "orbital make-up of the electronic states", "method": {"name": "r²SCAN, with Löwdin's projections of the states", "program": "our DFT code", "known_error": "In our tests on 61 crystals, our DFT code and VASP agreed within 0.05 eV on a centre and 1 point on a share nine times in ten, but another choice of orbitals often changes a share by 10 to 60% of itself, and typically moves a centre by 0.1 eV, or by 0.3 for an early metal's d and 0.7 for a metal's p."}, "notes": ["Our DFT code projects the states on free atoms' orbitals, made orthogonal by Löwdin's method, and our own script averages over energy, so counts and shares are approximate.", "A shell's centre is the mean energy of the middle 80% of its filled states, over all its element's atoms, and its marks are the means around their 10% and 90% points. Its count includes its share of the bonds, so a formally empty shell has one too.", "Energies are from the Fermi level, and states are counted down to −12 eV, or −17 for Sc 3d and B 2p. A shell may have gaps between its marks, so its centre is a mean and needn't be a level. Weight in a distant band can pull a mark far out, and the centre too.", "Densities of states are of both spins, and are converged to about 5%, except beside narrow peaks and in dips. Those at the Fermi level are averaged over about 0.1 eV, so beside a steep edge they take in its tail.", "The rest of the states lies in shells that aren't named, such as most elements' outer s, or in no orbital, as between the atoms. Most metals' empty p shells aren't projected on, so their neighbours' counts and shares take in part of that weight.", "The d shell of Sc is wide enough to take in part of the neighbours' states, so its weight in the filled states and at the Fermi level can be too high.", "The remaining notes are on the crystal's structure and ground state.", "r²SCAN can give a metal moments that are too large, or that the real one lacks, and can choose the wrong order."], "caution": "The crystal's structure or ground state is in some doubt; see the notes after the results.", "structure": {"cell": {"a": 5.475, "c": 2.9}, "sites": [["Sc", "1a", 0, 0, 0], ["Rh", "3g", 0.5, 0, 0.5], ["B", "2c", "1/3", "2/3", 0]], "relaxed_in": "r²SCAN", "starting_structure": "a calculated one, made by putting other elements into a structure from the Materials Project or the Crystallography Open Database and relaxing it with the learned potential PET-OMat"}, "values": {"filled_shells": {"Sc 3d": {"electrons_per_atom": 1.7, "centre_eV": -2.21, "lower_mark_eV": -5.4, "upper_mark_eV": -0.3}, "Rh 4d": {"electrons_per_atom": 8.2, "centre_eV": -3.75, "lower_mark_eV": -6.8, "upper_mark_eV": -1.7}, "B 2p": {"electrons_per_atom": 2.4, "centre_eV": -4.94, "lower_mark_eV": -7.2, "upper_mark_eV": -1.8}}, "states_at_the_fermi_level_per_eV_per_atom": 0.33, "mean_states_per_eV_per_atom_in_ranges_from_the_fermi_level": {"−1.5 to 0 eV": 0.31, "−0.3 to 0 eV": 0.29, "0 to 0.3 eV": 0.43, "0 to 1.5 eV": 0.62}, "shares_at_the_fermi_level_percent": {"Rh 4d": 49, "Sc 3d": 27, "B 2p": 16, "the rest": 9}, "states_at_the_fermi_level_per_eV_per_atom_of_its_element": {"Sc 3d": 0.52, "Rh 4d": 0.32, "B 2p": 0.15}}, "ground_state": {"method": "r²SCAN", "program": "our DFT code", "energy_above_hull_meV_per_atom": 23, "magnetic_order": "antiferromagnetic", "kind_of_order_is_decided_in_this_method": false}, "notes_on_the_results": {"notes": ["Within 1.5 eV of the Fermi level the density of states, per eV and atom and averaged over about 0.1 eV, is highest (0.86) at the upper end of that range. Within 1.5 eV of the Fermi level it is lowest (0.23) at −0.70 eV.", "The remaining notes are on the crystal's structure and ground state.", "The magnetic order is undecided, since the lowest states are too close to rank with confidence."]}, "run_times": {"this_property": ["Our DFT code, r²SCAN single point with density of states (12 atoms, 336 k-points, 1,932-point k-mesh for the density of states, spin-polarised): 34 s on 16 vCPUs (AMD EPYC)."]}}